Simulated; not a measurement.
{"formula": "K2CuIn3Se6", "space_group": "C2/c", "property": "an insulator's quasiparticle gap, as photoemission measures it", "method": {"name": "G₀W₀, starting from the crystal as relaxed in r²SCAN+rVV10", "program": "dft", "settings": {"start": "r²SCAN"}, "as_run": ["G₀W₀ from r²SCAN, by the DFT code, on the structure that r²SCAN+rVV10 relaxed in the DFT code, with the screening's full dependence on frequency and without spin–orbit coupling or phonons."], "by_quantity": ["band gap, least direct gap: G₀W₀ from r²SCAN"], "in_general": "One step of many-body perturbation theory corrects a starting functional's band edges for screened exchange and correlation. Excitons, phonons and spin–orbit coupling, which usually lower absorption edges, are left out. Started from r²SCAN it averaged 0.1 eV above 24 simple solids' measured gaps, and started from HSE06 0.3, scattering by 0.2. Those tests extrapolated the basis, where this calculation takes the DFT code's correction for it, and their errors needn't hold where compact d or f levels form a band edge. The DFT code calculates the quasiparticle levels. Our own scripts extrapolate them in k-points, apply the DFT code's correction for the incomplete basis, interpolate the corrections onto the crystal's denser bands, and for heavy atoms may estimate spin–orbit coupling from its effect in r²SCAN."}, "notes": ["G₀W₀ from r²SCAN, by the DFT code, on the structure that r²SCAN+rVV10 relaxed in the DFT code, with the screening's full dependence on frequency and without spin–orbit coupling or phonons."], "caution": "Some of these results are doubtful; see the notes after them.", "values": {"band_gap_by_G₀W₀_from_r²SCAN_in_eV": 2.09, "least_direct_gap_by_G₀W₀_from_r²SCAN_in_eV": 2.09, "excess_of_the_least_direct_gap_over_the_band_gap_by_G₀W₀_from_r²SCAN_in_eV": 0}, "structure": {"cell": {"a": 11.464, "b": 11.473, "c": 21.231, "beta": 97.87}, "sites": [["K", "8f", 0.0696, 0.1747, 0.0838], ["K", "8f", 0.1538, 0.451, 0.4162], ["Cu", "8f", 0.25, 0.1869, 0.75], ["In", "4e", 0, 0.0613, 0.25], ["In", "4e", 0, 0.5647, 0.25], ["In", "8f", 0.0346, 0.1869, 0.8859], ["In", "8f", 0.2154, 0.437, 0.6138], ["Se", "8f", 0.061, 0.3217, 0.5381], ["Se", "8f", 0.1037, 0.4218, 0.1794], ["Se", "8f", 0.1247, 0.0595, 0.68], ["Se", "8f", 0.1395, 0.2042, 0.3206], ["Se", "8f", 0.1602, 0.3145, 0.82], ["Se", "8f", 0.1686, 0.0521, 0.962]], "relaxed_in": "r²SCAN+rVV10", "starting_structure": "a measured one from the Crystallography Open Database"}, "notes_on_the_results": {"notes": ["Band gap by G₀W₀: 2.09 eV, direct, at Γ. Other k-points, in another valley or along a flat band, lie so near an edge in energy that whether the gap is direct is too close to tell. Taken at face value, the valence band is 0.04 eV lower at the zone-boundary point k = (0.5, 0.5, 0) than at Γ. Here k is in the reciprocal axes of the conventional cell.", "In r²SCAN without rVV10, G₀W₀'s two edge states lie 1.14 eV apart. With bare exact exchange in place of r²SCAN's exchange and correlation they would lie 9.5 eV apart, so screening takes back 7.4 eV. The quasiparticles' weights Z are 0.70 at the top and 0.78 at the bottom.", "Convergence: 4 k-points, with the screening and the empty bands cut off at 100 eV, give an unconverged 1.64 eV between the final edge states. Extrapolating the mesh, from 2 and 4 points, changes that by +0.11 eV. The DFT code's own correction for the incomplete basis, taken from two further runs on that finer mesh, one without it and one with it and with the program's own choice of bands and screening cutoff, changes those states' separation by +0.35 eV. The numerical error is about ±0.27 eV, mostly from the basis. That error's share from the basis isn't measured for this crystal, but is taken as 40% of the correction, and at least 0.25 eV.", "The compact d levels of Cu converge very slowly with the basis in GW, so where they form a band edge, the gap rests on the DFT code's correction for that basis, and may be off by a few tenths of an eV. Spin–orbit coupling narrows r²SCAN's gap by 0.04 eV, and with its effect on each edge G₀W₀ would give about 2.06 eV."], "on_the_method": {"caveats": ["The compact d levels of Cu converge very slowly with the basis in GW, so where they form a band edge, the gap rests on the DFT code's correction for that basis, and may be off by a few tenths of an eV.", "The numerical error is about ±0.27 eV, mostly from the basis. That error's share from the basis isn't measured for this crystal, but is taken as 40% of the correction, and at least 0.25 eV."], "uncertainty_of_the_calculation": {"band gap": "0.27 eV"}}}, "run_times": {"this_calculation": ["G₀W₀@r²SCAN quasiparticle energies with their ground state, 2 runs (48 atoms, 3,484 bands, 100 eV screening cutoff): 59 s (2 k-points) and 3.5 min (4 k-points) on 60 vCPUs (AMD EPYC).", "G₀W₀@r²SCAN quasiparticle energies without the basis correction, with their ground state (48 atoms, 4 k-points, 3,484 bands, 100 eV screening cutoff): 93 s on 60 vCPUs (Intel Xeon).", "G₀W₀@r²SCAN quasiparticle energies with the basis correction, with their ground state (48 atoms, 4 k-points, 2,030 bands, 101 eV screening cutoff): 4.0 min on 60 vCPUs (Intel Xeon).", "r²SCAN single point, 2 runs (48 atoms): 13 s (9 k-points) and 43 s (32 k-points) on 16 vCPUs (AMD EPYC).", "r²SCAN single point with band energies, 2 runs (48 atoms, 9 k-points): 25 s (bands at 5 k-points) and 48 s (bands at 40 k-points) on 16 vCPUs (AMD EPYC).", "r²SCAN+SOC single point with band energies (48 atoms, 9 k-points, with a search for the band edges over many further k-points): 2.2 min on 16 vCPUs (Intel Xeon).", "Together these used 11 vCPU-hours."]}}